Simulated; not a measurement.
{"formula": "Rb4TlI5", "space_group": "Immm", "property": "relaxed structure and formation energy", "method": {"name": "r²SCAN+rVV10", "program": "our DFT code"}, "notes": ["A learned potential took the relaxation's first steps, and DFT finished it. No distortion of lower symmetry was looked for, except any that an order of spins or orbitals brings, so the crystal may be unstable against one.", "The values with spin–orbit coupling rest on a further run, with no atom moved. All the others leave it out. In our tests on six compounds, our DFT code and VASP differed by 0.01 eV per atom on average in the coupling's effect on the formation energy.", "The hull is built from a list of measured and predicted phases of these elements, in the same method. Most of those were relaxed by a learned potential and then loosely by DFT, which in a few left the potential's cell as it was.", "Without spin–orbit coupling, which lowers free atoms of Tl, Pb, Bi and Po, the cohesive energy is too high.", "A label such as Rb1 counts that element's sites, in the structure's order.", "The formation energy is relative to bcc Rb, hcp Tl and solid I₂.", "Our list of phases has no other structure of this formula, so none was compared.", "Without spin–orbit coupling, the gap in r²SCAN+rVV10 of a halide of Tl or Pb is typically about 10% too narrow.", "With spin–orbit coupling a gap in r²SCAN+rVV10 is usually too narrow, so it needn't be nearer the real one than the gap without."], "structure": {"cell": {"a": 5.112, "b": 7.228, "c": 25.582}, "sites": [["Rb", "4i", 0, 0, 0.1974], ["Rb", "4i", 0, 0, 0.4007], ["Tl", "2a", 0, 0, 0], ["I", "2d", 0.5, 0, 0.5], ["I", "4j", 0.5, 0, 0.0951], ["I", "4j", 0.5, 0, 0.299]], "relaxed_in": "r²SCAN+rVV10", "before_relaxation": {"source": "a calculated one from the Alexandria database", "space_group": "Immm", "cell": {"a": 5.237, "b": 7.395, "c": 26.195}, "sites": [["Rb", "4i", 0, 0, 0.1977], ["Rb", "4i", 0, 0, 0.4009], ["Tl", "2a", 0, 0, 0], ["I", "2d", 0.5, 0, 0.5], ["I", "4j", 0.5, 0, 0.0949], ["I", "4j", 0.5, 0, 0.2993]]}}, "values": {"formation_energy_eV_per_atom": -1.506, "energy_above_hull_meV_per_atom": 7, "cohesive_energy_eV_per_atom": 2.8, "band_gap_eV": 3.74, "gap_is_direct": false, "least_direct_gap_eV": 3.77, "density_g_per_cm3": 4.15, "volume_Å3_per_atom": 47.27, "magnetic_order": "none", "formation_energy_with_spin_orbit_eV_per_atom": -1.477, "band_gap_with_spin_orbit_eV": 3.18, "least_direct_gap_with_spin_orbit_eV": 3.22, "dimensions_of_bonding": 3, "is_polar": false, "nearest_neighbours_Å": {"Tl–I": 3.53, "Rb–I": 3.6}, "neighbours": {"Rb1": "6 I (2 at 3.62, 2 at 3.64 and 2 at 3.66 Å) [RbI₆ octahedron]", "Rb2": "6 I (2 at 3.60, 2 at 3.62 and 2 at 3.65 Å) [RbI₆ octahedron]", "Tl": "6 I (4 at 3.53 and 2 at 3.61 Å) [TlI₆ octahedron]", "I1": "4 Rb at 3.60 Å and 2 Tl at 3.61 Å", "I2": "2 Tl at 3.53 Å and 4 Rb (2 at 3.62 and 2 at 3.66 Å)", "I3": "6 Rb (2 at 3.62, 2 at 3.64 and 2 at 3.65 Å)"}, "lowest_mixture_of_other_formulas": [{"formula": "RbI", "space_group": "Fm-3m", "share_of_atoms": 0.8, "formation_energy_eV_per_atom": -1.71, "structure_is_from": "the Materials Project"}, {"formula": "TlI", "space_group": "Cmcm", "share_of_atoms": 0.2, "formation_energy_eV_per_atom": -0.724, "structure_is_from": "the Materials Project"}], "energy_above_that_mixture_meV_per_atom": 7}, "notes_on_the_results": {"notes": ["Through its 6 I, Tl shares edges with 2 Tl, and corners with 2 Tl (Tl–I–Tl 180°). That count leaves out Rb.", "The relaxed crystal is itself among the listed phases, one from Alexandria.", "No moments survive from a start with parallel spins.", "The band gap is indirect, from a point near k = (0.25, 0.5, 0.47) to the zone-boundary point k = (0.5, 0.5, 0). The least direct gap lies at the zone-boundary point k = (0.5, 0.5, 0). Here k is in the reciprocal axes of the conventional cell."], "on_the_method": {"known_error": "On compounds with a large volume per atom in our tests, it missed measured formation enthalpies by 0.06 eV per atom and volumes by 1.7% on average. Its competing phases and elements may have used any of our builds. Put on one zero, their energies agreed within 0.13 meV per atom in nine of ten, but about one magnetic run in fifty ended in another state."}}, "run_times": {"relaxation_and_ground_state": ["The learned potential PET-MAD, first guess at the structure, which DFT may not use (10 atoms): 10 s on 4 vCPUs (AMD EPYC).", "Our DFT code, r²SCAN+rVV10 single point, 2 runs (10 atoms): 13 s (15 k-points) and 28 s (25 k-points, spin-polarised) on 4 vCPUs (Intel Xeon).", "Our DFT code, r²SCAN+rVV10 relaxation (10 atoms, 25 k-points, 5 steps): 27 s on 4 vCPUs (Intel Xeon).", "Our DFT code, r²SCAN+rVV10 relaxation (10 atoms, 80 k-points, 2 steps): 10 s on 16 vCPUs (Intel Xeon).", "Our DFT code, r²SCAN+rVV10 single point with band energies, 2 runs (10 atoms, 25 k-points): 10 s (bands at 28 k-points) and 20 s (bands at 38 k-points) on 16 vCPUs (Intel Xeon).", "Our DFT code, r²SCAN+rVV10+SOC single point with band energies, 2 runs (10 atoms, 15 k-points): 11 s (bands at 10 k-points) and 19 s (with a search for the band edges over many further k-points) on 16 vCPUs (Intel Xeon).", "Together these used 24 vCPU-minutes."]}}